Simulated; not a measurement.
{"formula": "Mn3O5F", "space_group": "P-1", "property": "relaxed structure and formation energy", "method": {"name": "r²SCAN+U (U = 1.7 eV on Mn)", "program": "dft", "known_error": "On oxides and halides with a U in our tests, it missed measured formation enthalpies by 0.03 eV per atom and volumes by 1% on average. Its competing phases and elements may have used any of our builds. Put on one zero, their energies agreed within 0.13 meV per atom in nine of ten, but about one magnetic run in fifty ended in another state."}, "notes": ["A learned potential took the relaxation's first steps, and DFT finished it. No distortion of lower symmetry was looked for, except any that an order of spins or orbitals brings, so the crystal may be unstable against one.", "The hull is built from a list of measured and predicted phases of these elements, in the same method. Most of those were relaxed by a learned potential and then loosely by DFT, which in a few left the potential's cell as it was.", "The energies of the metals with a U, and of O₂, F₂ and Cl₂, each have a shift that is fitted to measured formation enthalpies.", "In our tests on fluorides of Cr and Co, the method favoured the metal's higher valence by about 0.2 eV per metal atom, which bears on the energy above the hull.", "The states at the Fermi level are averaged over about 0.1 eV.", "A label such as Mn1 counts that element's sites, in the structure's order.", "The formation energy is relative to Mn's fitted energy, O₂'s fitted energy and F₂'s fitted energy.", "The relaxed crystal is itself among the listed phases, one from the Materials Project.", "r²SCAN+U can choose the wrong magnetic order, or give one to a crystal that really has none."], "caution": "Some of these results are doubtful; see the notes after them.", "values": {"formation_energy_eV_per_atom": -1.988, "energy_above_hull_meV_per_atom": 33, "band_gap_eV": 0.0, "states_at_fermi_level_per_eV_per_atom": 0.12, "unenhanced_sommerfeld_coefficient_mJ_per_K2_per_mol_of_atoms": 0.29, "density_g_per_cm3": 4.96, "volume_Å3_per_atom": 9.82, "magnetic_order": "ferromagnetic", "kind_of_order_is_decided_in_this_method": false, "net_moment_μB_per_formula_unit": 10.0, "dimensions_of_bonding": 3, "is_polar": false, "nearest_neighbours_Å": {"Mn–O": 1.84, "Mn–F": 2.0}, "neighbours": {"Mn1": "6 O (2 at 1.90, 2 at 1.92 and 2 at 1.98 Å) [MnO₆ octahedron, angles 79 to 101°]", "Mn2": "4 O (2 at 1.91 and 2 at 1.92 Å) and 2 F at 2.12 Å [MnO₄F₂ octahedron, angles 79 to 101°]", "Mn3 and Mn4": "5 O at 1.84 to 1.92 Å and 1 F at 2.00 Å [MnO₅F octahedron, angles 77 to 103°]", "O1, O2, O3, O4 and O5": "3 Mn at 1.84 to 1.98 Å", "F": "3 Mn (2 at 2.00 and 1 at 2.12 Å)"}, "shortest_distances_of_other_pairs_Å": {"Mn–Mn": 2.82}, "lowest_mixture_of_other_formulas": [{"formula": "MnO2", "space_group": "P4_2/mnm", "share_of_atoms": 0.833, "formation_energy_eV_per_atom": -1.836, "structure_is_from": "the Materials Project"}, {"formula": "MnF2", "space_group": "P4_2/mnm", "share_of_atoms": 0.167, "formation_energy_eV_per_atom": -2.953, "structure_is_from": "the Materials Project"}], "energy_above_that_mixture_meV_per_atom": 33}, "structure": {"cell": {"a": 5.333, "b": 5.377, "c": 6.886, "alpha": 73.49, "beta": 72.95, "gamma": 73.65}, "sites": [["Mn", "1a", 0, 0, 0], ["Mn", "1b", 0, 0, 0.5], ["Mn", "2i", 0.3486, 0.3339, 0.1594], ["Mn", "2i", 0.3568, 0.307, 0.6686], ["O", "2i", 0.1088, 0.0957, 0.7046], ["O", "2i", 0.2389, 0.2277, 0.9627], ["O", "2i", 0.3054, 0.6895, 0.0013], ["O", "2i", 0.3586, 0.9826, 0.3304], ["O", "2i", 0.4318, 0.4398, 0.3717], ["F", "2i", 0.0334, 0.6065, 0.6811]], "relaxed_in": "r²SCAN+U (U = 1.7 eV on Mn)", "before_relaxation": {"source": "a calculated one from the Materials Project", "space_group": "P-1", "cell": {"a": 5.431, "b": 5.467, "c": 6.99, "alpha": 73.41, "beta": 72.98, "gamma": 73.99}, "sites": [["Mn", "1a", 0, 0, 0], ["Mn", "1b", 0, 0, 0.5], ["Mn", "2i", 0.3484, 0.3325, 0.16], ["Mn", "2i", 0.3573, 0.3073, 0.6679], ["O", "2i", 0.1061, 0.0991, 0.7037], ["O", "2i", 0.234, 0.2326, 0.9624], ["O", "2i", 0.3058, 0.6906, 0.002], ["O", "2i", 0.3581, 0.9821, 0.3302], ["O", "2i", 0.432, 0.4392, 0.3715], ["F", "2i", 0.0327, 0.6134, 0.6776]]}}, "notes_on_the_results": {"notes": ["Through its 6 O, Mn1 shares edges with 2 Mn, and corners with 8 Mn (Mn–O–Mn 129 to 134°). Through its 4 O and 2 F, Mn2 shares edges with 2 Mn, and corners with 8 Mn (Mn–O/F–Mn 128 to 130°). Through their 5 O and 1 F, Mn3 and Mn4 each share edges with 2 Mn, and corners with 8 Mn (Mn–O/F–Mn 127 to 138°).", "Another structure of this formula, one from the Materials Project in space group Pmn2_1, lies 4 meV per atom above the crystal, which counts as a tie, and has nearly the same volume.", "Occupations of the d shells' natural orbitals, out of 1 for each spin, with U = 1.7 eV on Mn: Mn1, majority 0.99 × 2, 0.98, 0.66, 0.52 and minority 0.28, 0.22, 0.11, 0.10, 0.07; Mn2, majority 0.99 × 2, 0.98, 0.96, 0.50 and minority 0.24, 0.12, 0.09, 0.06, 0.04; Mn3, majority 0.99 × 2, 0.98, 0.60, 0.55 and minority 0.28, 0.25, 0.12, 0.11, 0.07; Mn4, majority 0.99 × 3, 0.54, 0.53 and minority 0.30, 0.25, 0.13, 0.12, 0.08.", "The electrons with a U may settle in several states, and this is the lowest that a search found in this cell.", "Its electrons could fill whole bands, but these overlap the next by at least 0.73 eV.", "The crystal comes out as a metal with its U, which suits insulators: a U favours moments, and an order of charges or orbitals that would open a gap can be missed."]}, "run_times": {"relaxation_and_ground_state": ["The learned potential PET-OMat, first guess at the structure, which DFT may not use (18 atoms): 11 s on 4 vCPUs (AMD EPYC).", "r²SCAN+U single point, 49 runs (spin-polarised): from 8 s (18 atoms, 60 k-points) to 50 s (72 atoms, 48 k-points, light settings) on 16 vCPUs (AMD EPYC), summing to 18 min.", "r²SCAN+U single point, 6 runs (18 atoms, 36 k-points, spin-polarised, light settings): 11 to 24 s each on 4 vCPUs (AMD EPYC), summing to 1.7 min.", "r²SCAN+U search for the lowest filling of the orbitals, 2 runs (18 atoms, 18 k-points, spin-polarised, light settings): 17 to 28 s each on 4 vCPUs (AMD EPYC).", "r²SCAN+U relaxation, 6 runs (spin-polarised): from 31 s (18 atoms, 120 k-points, 7 steps) to 94 s (36 atoms, 64 k-points, 9 steps) on 16 vCPUs (AMD EPYC), summing to 6.5 min.", "r²SCAN+U single point with band energies, 5 runs (18 atoms, 528 k-points, spin-polarised): from 46 s (bands at 29 k-points) to 66 s (bands at 329 k-points) on 16 vCPUs (AMD EPYC), summing to 4.6 min.", "Together these used 8.1 vCPU-hours."]}}